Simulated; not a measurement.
{"subject": "a clean grain boundary", "material": "Al (fcc)", "boundary": "Σ27 (115)[1-10] symmetric tilt boundary", "method": "Plane-wave PAW DFT in our DFT code, at 0 K, without vibrations or spin–orbit coupling. The cell is a periodic bicrystal of 36 atoms, with two equivalent boundaries about 14 Å apart. r²SCAN relaxed its atoms (to 0.01 eV/Å, from a shaken start in place of the program's test for saddles) and its third vector, with the other two held at r²SCAN's bulk lattice. The boundary's energy is the bicrystal's excess over the perfect crystal, on the same k-points in the plane. The work of separation is the energy to part one boundary into two faces in the same repeat, so it has no plastic work and no larger reconstruction. The faces are as the cut leaves them, and may keep part of the boundary. r²SCAN relaxed the faces on a coarser mesh, and their energy is on the bicrystal's. The values in PBEsol and RPBE are single points on r²SCAN's structures, scaled evenly to each method's own bulk volume. The bicrystal's mesh has 216 k-points, a Gaussian smearing of 0.15 eV is extrapolated to none, and the smooth cutoff's middle is 450 eV in r²SCAN, 450 eV in PBEsol and 450 eV in RPBE. The search for lower electronic states was on for these energies.", "search": "Potentials only proposed the structures. 1,869 trials, many with annealing, varied the grains' slide and the boundary's number of atoms, in repeats of up to 3 coincidence cells. Most ran on the learned potential NEP89, and the learned potential PET-MAD ranked the best. The first two searches, which were independent, ended on the same energy. r²SCAN relaxed 4 candidates, and this is the lowest that ended soundly, or the simplest within 0.003 J/m² plus 0.7% of it. The cut is the weakest that the potential found among 14 flat and wavy ones, with the two weakest compared in r²SCAN.", "lab_check": "This sort missed its lab check, of clean boundaries in metals. The median of three of our higher-energy boundaries stood for a polycrystal. The energies were measured hot, and ours are at 0 K. Works of separation are unchecked.", "our_tests": "These are of samples from all our crystals. Of 62 boundaries searched again, about three times as long and from other seeds, 4 fell by 3 to 5% in energy and no other by over 1%. In 30, grains 1.7 times as thick changed the energy by 1.3% on average (at most 6.5%), and the excess volume by 0.03 Å (10% of its mean). Relaxing 13 again, with no symmetry and the program's own tolerances and test for saddles, left 12 within 0.5%, while one grain of the other transformed. On six, VASP's r²SCAN was within 3% of our DFT code's in the work of separation, and in the energy within 4%, or 0.003 J/m² for a twin of 0.02.", "geometry": {"relation": "The upper grain is the lower one turned by 180° about the boundary's normal.", "disorientation_deg": 31.6, "lower_grain's_directions": {"x": "[1-10]", "y": "[55-2]"}, "r²SCAN_lattice_constants_A": [3.995, 3.995, 3.995], "in_series": ["symmetric tilt about [1-10], at 31.6° (the tilt angle, which is 0° on (001))"]}, "boundary_energy_J_m2": {"r²SCAN": 0.567, "PBEsol": 0.462, "RPBE": 0.413}, "work_of_separation_J_m2": {"r²SCAN": 1.7, "PBEsol": 1.84, "RPBE": 1.39}, "agreement": "The methods agree on the sign of the boundary's energy, and span 27% of r²SCAN's value. The methods agree on the sign of the work of separation, and span 26% of r²SCAN's value.", "r²SCAN_form": {"about": "A bond joins atoms within 3.41 Å. An atom is disturbed if its nearest shells, of twelve or more atoms, lie, as a root mean square, over a tenth of the shortest bond from their places in either grain. A hole's radius is the distance from its middle to the nearest nucleus. Counts are for one boundary.", "excess_volume_A3_per_A2": 0.2, "repeat_in_coincidence_cells": 1, "repeat's_area_A2": 20.7, "the_boundary's_plane_is": "a mirror", "disturbed_atoms_per_nm2": 19.3, "net_bonds_missing_per_nm2": 4.8, "bonds_cut_in_separation_per_nm2": 48.2, "shortest_distances_A": {"bicrystal": {"Al–Al": 2.68}, "bulk": {"Al–Al": 2.82}}, "roomiest_hole's_radius_A": {"bicrystal": 2.16, "bulk": 2.0}}, "r²SCAN_sites": {"about": "The 5 most disturbed of the boundary's unlike sites, and then the bulk's.", "columns": ["element", "height_over_the_boundary_A", "in_each_repeat", "bonds", "shortest_bond_A", "mean_bond_A", "voronoi_volume_A3"], "rows": [["Al", 0.0, 1, 11, 2.68, 2.75, 15.2], ["Al", 0.0, 1, 13, 2.82, 3.04, 19.1], ["Al", 1.35, 2, 11, 2.7, 2.8, 16.2], ["Al", 2.06, 2, 12, 2.68, 2.85, 16.2], ["Al", 2.75, 2, 12, 2.68, 2.86, 16.4], ["Al", "bulk", null, 12, 2.82, 2.82, 15.9]]}, "r²SCAN_other_forms": [{"repeat_in_coincidence_cells": 1, "boundary_energy_J_m2": 0.568, "excess_volume_A3_per_A2": 0.39}], "r²SCAN_structure": {"about": "The relaxed bicrystal, in Cartesian Å. One boundary lies at z = 14.04, and the other at about 0.", "cell": [[2.825, 0.0, 0.0], [1.412, 7.339, 0.0], [0.0, 0.0, 28.084]], "atoms": ["Al 2.82 6.29 0.00", "Al 2.82 3.45 0.00", "Al 1.41 1.51 1.35", "Al 1.41 4.43 2.06", "Al 1.41 7.01 2.75", "Al 2.82 2.46 3.57", "Al 2.82 5.17 4.36", "Al 1.41 0.54 5.07", "Al 1.41 3.26 5.88", "Al 1.41 5.99 6.65", "Al 2.82 1.35 7.39", "Al 2.82 4.08 8.17", "Al 2.82 6.80 8.97", "Al 1.41 2.17 9.68", "Al 1.41 4.87 10.47", "Al 2.82 0.33 11.29", "Al 2.82 2.91 11.98", "Al 2.82 5.82 12.69", "Al 1.41 1.05 14.04", "Al 1.41 3.89 14.04", "Al 2.82 5.82 15.39", "Al 2.82 2.91 16.10", "Al 2.82 0.33 16.79", "Al 1.41 4.87 17.61", "Al 1.41 2.17 18.40", "Al 2.82 6.80 19.11", "Al 2.82 4.08 19.92", "Al 2.82 1.35 20.69", "Al 1.41 5.99 21.43", "Al 1.41 3.26 22.21", "Al 1.41 0.54 23.01", "Al 2.82 5.17 23.72", "Al 2.82 2.46 24.51", "Al 1.41 7.01 25.33", "Al 1.41 4.43 26.02", "Al 1.41 1.51 26.73"]}, "run_times": ["search for the boundary's low forms, on the learned potential NEP89 (in LAMMPS) and the learned potential PET-MAD, 2 runs: 327 to 328 s each on 16 vCPUs (AMD EPYC).", "r²SCAN relaxation of the bulk, in our DFT code (1 atoms): 8 s on 16 vCPUs (AMD EPYC).", "r²SCAN relaxation of one form of the boundary, with single points of it and of the perfect crystal, in our DFT code, 4 runs (36 atoms): 34 to 62 s each on 16 vCPUs (AMD EPYC, Intel Xeon).", "r²SCAN single points of the bicrystal and the perfect crystal, in our DFT code, 2 runs (18 to 19 atoms): 88 to 115 s each on 16 vCPUs (AMD EPYC).", "search for the weakest cut, on the learned potential PET-MAD (36 atoms): 38 s on 16 vCPUs (Intel Xeon).", "r²SCAN relaxation and single point of the cleaved cell, in our DFT code, 2 runs (36 atoms): 57 to 77 s each on 16 vCPUs (AMD EPYC).", "PBEsol relaxation of the bulk, in our DFT code (1 atoms): 8 s on 16 vCPUs (AMD EPYC).", "PBEsol single points of the bicrystal and the perfect crystal, in our DFT code (18 atoms): 109 s on 16 vCPUs (Intel Xeon).", "PBEsol single point of the cleaved cell, in our DFT code (36 atoms): 38 s on 16 vCPUs (AMD EPYC).", "RPBE relaxation of the bulk, in our DFT code (1 atoms): 9 s on 16 vCPUs (AMD EPYC).", "RPBE single points of the bicrystal and the perfect crystal, in our DFT code (18 atoms): 103 s on 16 vCPUs (AMD EPYC).", "RPBE single point of the cleaved cell, in our DFT code (36 atoms): 37 s on 16 vCPUs (AMD EPYC)."]}